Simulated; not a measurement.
{"conductor": "IrAl (CsCl type)", "boundary": "Σ15 (5-12)[11-2] symmetric tilt boundary", "disorientation_deg": 48.2, "series": ["The resistance of grain boundaries in IrAl (CsCl type): symmetric tilt about [11-2]", "The resistance of the Σ15 (5-12)[11-2] symmetric tilt boundary in cubic conductors"], "method": "Landauer transmission at zero bias between two semi-infinite perfect crystals, from plane-wave PAW DFT in our DFT code, in r²SCAN, PBEsol, LAK (the meta-GGA of Lebeda, Aschebrock and Kümmel) and PBEsol+SOC (with spin–orbit coupling), all on one structure. The junction's potential comes from a slab of 172 atoms, with about 15 Å or more of each crystal, k-points that span 57 Å or more, Fermi–Dirac occupations at 300 K and no search for lower electronic states. Each crystal's potential comes from a bulk run of its own. The plane waves fade out smoothly around 570 eV in r²SCAN, 330 eV in PBEsol, 570 eV in LAK and 330 eV in PBEsol+SOC. The conductance per area, G, is averaged over the electrons' energies at 300 K, with the atoms at rest, and is summed over 1,417 inequivalent k-points in r²SCAN, which the program refined. With G₁ and G₂ the perfect crystals' ballistic conductances, the specific resistance is 1/G − (1/G₁ + 1/G₂)/2, a formula that takes the arriving electrons' directions to be randomised. 1 fΩ m² is 10⁻¹⁵ Ω m². In r²SCAN, PBEsol, LAK and PBEsol+SOC we left out the program's second self-consistent run, at 300 K and on refined k-points.", "structure_found_by": "The clean boundary is flat, ordered and at 0 K. 344 trials on interatomic potentials, ranked by the learned potential PET-MAD, proposed its forms, at the crystal's own composition. r²SCAN relaxed the best in a periodic bicrystal, whose boundaries are about 13 Å apart, and this is the lowest that ended soundly, or the simplest that ties with it. It was then set between two perfect crystals at r²SCAN's lattice, which were held at the offset of that bicrystal's grains, and r²SCAN relaxed the 18 Å between them again, in a slab with about 7 Å or more of each.", "tests": "On 15 ordered grain boundaries in 11 conductors, 25 Å of each crystal in the slab changed the resistance by at most 0.5%. Relaxing a region about 10 Å thicker around each of those boundaries changed its resistance by at most 2%. As a second code, SIESTA with TBtrans repeated 200 of our smaller ordered boundaries in PBEsol, on the same structures and by the same formula. Of those, 95 had a guest, and 183 were drawn at random. It gave no result on 2 more. Our DFT code's whole resistance differed from SIESTA's by a median 1.3%, and by at most 20%.", "lab_check": "We found no usable measurement of the resistance of a boundary or fault in such a compound. On elemental metals' clean boundaries this method missed its lab check, as in earlier studies, since real polycrystals resisted up to several times as much.", "doubts": ["Some of these results are doubtful; see the notes after them."], "results": {"r²SCAN": {"specific_resistance_fOhm_m2": 6.17, "conductance_per_fOhm_m2": 0.1068, "perfect_crystal's_ballistic_conductance_per_fOhm_m2": 0.313, "percent_of_channels_reflected": 65.9, "program's_estimate_of_the_k_sum's_error_in_the_conductance_percent": 0.7}, "PBEsol": {"specific_resistance_fOhm_m2": 5.66, "conductance_per_fOhm_m2": 0.1152, "perfect_crystal's_ballistic_conductance_per_fOhm_m2": 0.33, "percent_of_channels_reflected": 65.1, "program's_estimate_of_the_k_sum's_error_in_the_conductance_percent": 0.7}, "LAK": {"specific_resistance_fOhm_m2": 7.6, "conductance_per_fOhm_m2": 0.08979, "perfect_crystal's_ballistic_conductance_per_fOhm_m2": 0.283, "percent_of_channels_reflected": 68.3, "program's_estimate_of_the_k_sum's_error_in_the_conductance_percent": 0.7}, "PBEsol+SOC": {"specific_resistance_fOhm_m2": 6.8, "conductance_per_fOhm_m2": 0.09991, "perfect_crystal's_ballistic_conductance_per_fOhm_m2": 0.312, "percent_of_channels_reflected": 67.9, "program's_estimate_of_the_k_sum's_error_in_the_conductance_percent": 0.8}}, "range_across_methods_as_percent_of_their_mean": 29.7, "resistivity_that_one_such_boundary_across_a_line_every_10_nm_would_add_uOhm_cm": {"r²SCAN": 61.7, "PBEsol": 56.6, "LAK": 76.0, "PBEsol+SOC": 68.0}, "copper_calculated_likewise": {"boundary": "Σ5 (210)[001] symmetric tilt boundary", "specific_resistance_fOhm_m2": {"r²SCAN": 0.142, "PBEsol": 0.14, "LAK": 0.146}, "this_boundary's_over_that": {"r²SCAN": 43, "PBEsol": 40, "LAK": 52}}, "the_boundary": {"about": "In r²SCAN, for the clean boundary in the periodic bicrystal. A bond joins unlike atoms within 3.24 Å. An atom is disturbed if its neighbours lie, as a root mean square, over a tenth of the shortest bond from their places in either grain.", "lattice_constants_A": [2.994, 2.994, 2.994], "energy_J_m2": 1.576, "excess_volume_A3_per_A2": 0.51, "repeat's_area_A2": 49.1, "the_boundary's_plane_is": "no mirror or glide plane", "disturbed_atoms_per_nm2": 36.7, "net_bonds_missing_per_nm2": 12.2, "shortest_distances_A": {"bicrystal": {"Al–Al": 2.52, "Al–Ir": 2.44, "Ir–Ir": 2.5}, "bulk": {"Al–Al": 2.99, "Al–Ir": 2.59, "Ir–Ir": 2.99}}}, "its_electrons": {"method": "r²SCAN", "percent_reflected_at_0.15_eV_below_the_Fermi_level_at_it_and_0.15_eV_above": [67, 65, 72], "least_and_most_Bader_charge_e": {"between_the_crystals": {"Al": [2.09, 2.33], "Ir": [-3.12, -1.93]}, "in_the_lower_crystal": {"Al": 2.33, "Ir": -2.33}}}, "structure": {"repeat_in_the_plane_A": [[7.3328, 0.0, 0.0], [0.0, 6.6939, 0.0]], "lower_crystal": {"fills_the_heights_below_A": 3.659, "vectors_A": [[0.0, 6.6939, 0.0], [-7.3328, 0.0, 0.0], [-1.2221, -2.6776, 0.5466]], "atoms_A": [["Ir", 4.239, -0.683, 4.479], ["Al", 4.239, 1.325, 6.118]]}, "atoms_between_A": [["Al", 1.807, 5.346, 3.932], ["Ir", 5.465, 1.993, 3.928], ["Al", 0.58, 2.663, 4.483], ["Ir", 4.256, 6.01, 4.493], ["Al", 6.702, 6.683, 5.032], ["Ir", 3.029, 3.335, 5.009], ["Al", 5.48, 3.998, 5.589], ["Ir", 1.823, 0.655, 5.576], ["Al", 4.269, 1.329, 6.138], ["Ir", 0.593, 4.678, 6.101], ["Ir", 6.706, 1.988, 6.636], ["Al", 3.046, 5.34, 6.699], ["Al", 1.846, 2.68, 7.201], ["Ir", 5.5, 6.015, 7.218], ["Ir", 4.282, 3.327, 7.745], ["Al", 0.615, 6.662, 7.799], ["Al", 6.738, 4.0, 8.313], ["Ir", 3.071, 0.671, 8.324], ["Ir", 1.847, 4.66, 8.824], ["Al", 5.504, 1.323, 8.921], ["Ir", 0.659, 2.005, 9.319], ["Al", 4.33, 5.359, 9.407], ["Ir", 6.767, 5.974, 9.953], ["Al", 3.044, 2.61, 10.088], ["Ir", 5.584, 3.342, 10.496], ["Al", 1.909, 0.055, 10.586], ["Ir", 4.357, 0.647, 11.142], ["Al", 0.674, 3.904, 11.232], ["Al", 6.9, 1.337, 11.402], ["Ir", 3.128, 4.679, 11.415], ["Al", 5.515, 5.386, 12.656], ["Ir", 0.664, 6.034, 12.661], ["Al", 4.458, 2.726, 12.673], ["Ir", 1.951, 2.093, 13.001], ["Ir", 3.182, 4.725, 13.919], ["Al", 6.867, 1.35, 13.918], ["Al", 0.679, 3.987, 14.135], ["Ir", 4.399, 0.662, 14.216], ["Al", 1.946, 0.063, 14.732], ["Ir", 5.618, 3.377, 14.85], ["Al", 3.136, 2.664, 15.289], ["Ir", 6.816, 6.006, 15.385], ["Al", 4.387, 5.39, 15.933], ["Ir", 0.719, 2.038, 15.964], ["Al", 5.557, 1.353, 16.41], ["Ir", 1.911, 4.693, 16.51], ["Ir", 3.128, 0.697, 17.011], ["Al", 6.804, 4.033, 17.011], ["Al", 0.682, -0.001, 17.521], ["Ir", 4.35, 3.357, 17.592], ["Ir", 5.567, 6.046, 18.113], ["Al", 1.915, 2.708, 18.115], ["Ir", 6.791, 2.016, 18.658], ["Al", 3.115, 5.368, 18.636], ["Al", 4.339, 1.357, 19.188], ["Ir", 0.663, 4.704, 19.222], ["Al", 5.556, 4.028, 19.739], ["Ir", 1.891, 0.684, 19.748], ["Al", 6.777, 0.016, 20.29], ["Ir", 3.104, 3.362, 20.315], ["Al", 0.658, 2.692, 20.838], ["Ir", 4.33, 6.041, 20.832], ["Al", 1.882, 5.373, 21.393], ["Ir", 5.547, 2.02, 21.381]], "upper_crystal": {"fills_the_heights_above_A": 21.663, "vectors_A": [[0.0, -6.6939, 0.0], [7.3328, 0.0, 0.0], [1.2221, 2.6776, 0.5466]], "atoms_A": [["Ir", 3.094, 7.377, 17.017], ["Al", 3.094, 5.369, 18.657]]}}, "notes_on_the_results": {"doubts": ["In the transmission's longer slab r²SCAN leaves a force of 0.23 eV/Å on a relaxed atom."]}, "run_times": ["r²SCAN relaxation between two leads, in our DFT code (116 atoms): 19 s on one H200.", "r²SCAN transmission in our DFT code (172 atoms): 454 s on one H100.", "PBEsol transmission in our DFT code (172 atoms): 278 s on one H100.", "LAK transmission in our DFT code (172 atoms): 510 s on one H100.", "PBEsol+SOC transmission in our DFT code (172 atoms): 1,558 s on one H100."]}